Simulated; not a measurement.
{"film": "amorphous Ga–Zn oxide (Ga:Zn = 2:1)", "defect": "a doubly ionised oxygen vacancy", "series": "Oxygen vacancies in whole cells of amorphous In–Ga–Zn oxides, from film to film", "method": "Plane-wave PAW DFT in our DFT code, at the one k-point (¼, ¼, ¼) and at the film's own fixed lattice. r²SCAN found the structures, with the middle of a smooth cutoff at 330 eV in the searches and then at 540 eV. HSE06, DD-PBE0 and HISS are single points at those structures, at 510 eV. DD-PBE0 has 1/ε∞ = 0.313 of exact exchange, by the film's calculated ε∞, and HISS is a double range-separated hybrid. An even number of electrons was relaxed without spin, and then tested for a lower magnetic state in r²SCAN, but not in the hybrids. \"HSE06, relaxed\" has each structure converged again in HSE06. The search alone was at the k-point (½, ½, ½). A site is named by the metals about its O in the perfect film. A vacancy's site is the O's place that is left over when all O are matched to those by the least movement. The vacancy was relaxed at every O, and again with each near O halfway into it. Further starts came from a learned potential, which relaxed nine hard shakes at every O, and annealed the 16 lowest sites for 16 ps at up to 900 K. The neutral vacancy was relaxed at every O and about the lowest ionised forms, with metals drawn together, but had no anneal of its own, which may raise the level. A neutral form counts only if it keeps its electrons, though one that gives them to the conduction band may lie lower. A minimum or a hop wasn't kept if its atoms that move over 0.5 Å (16 or more, for a neutral form) form a chain across the cell, and so join their own images. A glass can relax for good when it's disturbed. So at low or limiting minima the defect was undone and the film relaxed, and any gain of over 0.05 eV was added back there, and at each minimum that is nearer to that film than to the first. That test can miss a gain, so a low site may still owe some of its depth to one. It can also find a gain that a form hadn't taken, which puts that form too high. A vacancy's O was put back in its own place and in other holes, 24 of them for the lowest sites. A minimum's chain across the cell was counted from the first film. But once the search had ended, up to two refused minima of charge +2 were tested further, if they lay over 0.05 eV under the lowest and had no chain as counted from a film that had relaxed for good. Each was kept if it stayed that low after more tests for a gain, and also after allowing for its change against plain vacancies in a cell four times as large. A gain that those tests found was also added back at any kept minimum that is nearer to its film than to every earlier one. The table's energies are r²SCAN single points at 540 eV on the search's structures. An O's lowest minimum may also be one that the search for hops came upon, and the low sites were searched hardest. The cell's lowest were relaxed again at 540 eV. A linear fit of ours, of the hybrids' energies to interatomic distances, then picked any further minima of charge +2 that a hybrid might put under the lowest, and up to three of those were converged too. One was passed over if it lay in another relaxed film, or if its own or a neighbour's undoing showed a gain in r²SCAN, or by that fit one of over half its depth in a hybrid. No value is the fit's. A formation energy has the Fermi level at the same method's conduction edge, with the atoms at rest, counts O from ½O₂ and H from ½H₂, and has Kumagai and Oba's correction for a charge's images, as the mean over the cell's converged structures at that charge. The level is the Fermi level at which the lowest forms that were found at the two charges tie, wherever they lie in the cell. It's counted from that edge, so one in the gap is negative. Lengths, charges and harmonic wavenumbers are r²SCAN's. In, Ga and Zn count as bonded to O within 2.65, 2.35 and 2.5 Å, and to H within 2.45, 2.2 and 2.25. A bond to O is broken or made if it passes that by 0.15 Å on both sides.", "film's_making": "The film is modelled by 8 cubic, periodic and stoichiometric cells of 168 atoms, with no surface and no hydrogen of their own. A learned potential cooled each from a melt, at 10 K/ps from 1,900 to 700 K, at no pressure. r²SCAN relaxed the cells to zero pressure, though a cube keeps a shear stress of about 1 GPa, and aged them: it put a vacancy (neutral, and +2) or a proton at each O, or a hydride beside each metal atom, relaxed, undid that and relaxed again, and kept any form that was over 0.04 eV lower with no O–O or metal–metal bond. A wider search can still find lower ones. A sputtered or ALD film isn't made so, and its structure may differ.", "known_errors": "In six cells of different compositions, r²SCAN's search for the ionised vacancy went on with more starts at every O, about 65% more hops and a longer anneal at 1,000 K, which lowered the lowest site in two, by 0.05 and 0.15 eV (2 and 10% of the long-range barrier). None of those cells was of lowered density. A minimum that is nearer to several relaxed films than to the first takes the greatest of their gains, which may be too much. At the search's own sites every method takes r²SCAN's gain, which the lowest has in about a third of the cells. Some of a site's depth in a hybrid may be a gain of the film's that r²SCAN lacks. The remaining tests were of defects at single sites in such films. Forms in five compositions were relaxed again in cells eight times as large, in r²SCAN at the lower cutoff and with no new search. Some bare vacancies then gave their electrons to the band, and fell by 0.4 to 1.5 eV (30% of r²SCAN's gap or more), so the small cell can hold forms that a film wouldn't. They were all three neutral ones whose filled level lay within 0.3 eV of the conduction edge, three of 13 from there to 0.7, and seven of nine at +1 within 0.6, but none of 13 deeper forms. With electrons kept at the defect, 39 levels moved by 0.05 eV (root mean square; 4% of that gap), and 81 formation energies by 0.06, but 20 others, in which more than five atoms move over 0.5 Å, by 0.18 (15%). At the same structures, 16 r²SCAN levels differed in VASP by 0.04 eV, and 40 formation energies by 0.07 (root mean squares; 3 and 5% of the gap). From each method's conduction edge, 29 levels lay on average 0.57 eV higher in r²SCAN than in the RPA with G₀W₀'s edge, and 0.40 higher in HSE06 (19 and 14% of G₀W₀'s gap). DD-PBE0's and HISS's differed from the RPA's by 2 and 5% of it (root mean squares), though their gaps are 17% wider.", "lab_check": "We found no measured thermodynamic level or formation energy of this defect in an amorphous film, so those and their trends with composition are unchecked. In crystalline ZnO, each method makes the vacancy deep, with no stable +1 charge, as is observed. Its filled level's depth there was 32% (1.0 eV) less than its absorption peak's energy in HSE06, which misses our bar of 0.8 eV, and 9 to 11% less in DD-PBE0 and HISS. With no bar set, 53 neutral vacancies' filled levels in amorphous InGaZnO₄ were compared with the mean optical depths of states in two sorts of transistor, which were put down to vacancies only by comparison with DFT. On average HSE06's were 17 and 31% too shallow, DD-PBE0's 36 and 13% too deep, and HISS's within 15%. HSE06's gap of amorphous InGaZnO₄ is 21% under measured ones, and DD-PBE0's and HISS's are 8 to 9% over.", "cell": {"name": "cell 3", "atoms": "Ga48 Zn24 O96", "side_Å": 12.69, "film's_density_g/cm³": 5.08, "defects_per_cm³": "5e+20"}, "table_in_r²SCAN": {"columns": "the O that was taken out and its metals; after a plain relaxation, the O whose place is vacant, the furthest move of an atom in Å and the energy; and the energy of the lowest minimum that was found with the first O's place vacant. Energies are in eV, over the table's lowest.", "rows": ["72 Ga2Zn 72 1.4 1.89 1.89", "73 Ga3 166 2.0 1.79 none", "74 Ga2Zn 74 0.9 2.33 2.33", "75 Ga3 75 1.1 3.18 3.16", "76 Ga2Zn 76 1.1 2.13 1.81", "77 Ga2Zn 77 1.3 3.03 2.80", "78 Ga3Zn 78 0.9 1.50 1.46", "79 Ga2Zn 79 1.1 2.16 1.76", "80 Ga2Zn 80 0.9 3.06 1.86", "81 GaZn2 81 0.8 2.24 1.84", "82 Ga3 82 0.7 3.85 3.85", "83 Ga3Zn 105 2.7 1.14 none", "84 Zn3 84 0.6 1.63 1.48", "85 Ga3 85 0.9 3.81 3.81", "86 Ga3 86 0.6 3.09 1.70", "87 Ga2Zn 87 0.9 2.52 2.52", "88 Ga3 88 0.8 1.97 1.97", "89 Ga2Zn2 89 0.9 3.59 3.25", "90 Ga3 90 1.1 2.24 2.21", "91 Ga2Zn 91 1.2 4.24 4.24", "92 Ga2Zn 137 3.1 0.00 3.35", "93 Ga2Zn2 93 1.4 1.75 1.62", "94 Ga2Zn2 111 1.9 0.72 2.41", "95 Ga2Zn 95 1.0 3.13 2.43", "96 Ga2 96 1.4 1.60 1.60", "97 Ga2Zn 155 1.5 1.18 1.83", "98 Ga3Zn 98 0.8 2.08 1.80", "99 Ga2Zn 99 0.7 2.22 1.62", "101 Ga3 101 1.2 3.53 3.16", "102 Ga2Zn2 102 0.9 3.18 3.18", "103 Ga2Zn 103 1.2 2.01 1.31", "104 Ga3 120 1.9 2.34 none", "105 GaZn2 105 0.6 1.14 0.74", "106 Ga3 106 1.2 3.69 3.69", "107 Ga2Zn 107 1.1 2.41 2.25", "108 Ga3 108 1.3 1.76 1.76", "109 Ga2Zn 109 1.0 2.06 1.81", "110 Ga3 110 1.0 4.32 4.32", "111 Ga2Zn2 111 0.7 0.84 0.61", "112 Ga3Zn 98 1.9 3.20 none", "113 GaZn3 113 1.0 1.81 1.81", "114 Ga2Zn 114 0.6 2.10 2.10", "115 Ga3 108 1.3 2.19 none", "116 Ga2 116 1.0 2.99 2.82", "117 Ga2Zn 117 1.1 2.88 2.88", "118 Ga2Zn2 118 1.1 0.74 0.71", "119 Ga2Zn 119 0.7 3.13 3.13", "120 Ga2Zn 120 0.9 1.66 1.66", "121 Ga3 121 1.6 1.37 1.18", "122 GaZn2 122 1.7 2.11 1.96", "123 Ga2Zn 123 1.1 3.29 1.97", "124 GaZn2 124 0.8 2.93 2.92", "125 Ga2Zn 125 0.9 3.09 2.23", "126 Ga3 126 1.0 0.67 0.65", "127 Ga3 126 1.5 0.65 0.56", "128 GaZn3 128 0.6 3.07 2.05", "129 GaZn3 129 1.1 2.35 2.10", "130 GaZn3 130 1.2 1.94 1.94", "131 Ga2Zn2 131 0.4 2.63 2.63", "132 Ga2Zn 132 1.1 2.40 1.60", "133 Ga2Zn 99 1.8 1.93 3.07", "134 Ga2Zn 134 1.5 1.60 1.08", "135 Ga2Zn 135 2.5 2.94 2.94", "136 GaZn2 136 1.1 1.30 1.14", "137 GaZn2 137 1.1 0.00 0.00", "138 Ga2Zn 138 1.3 2.01 1.80", "139 Ga2Zn 139 1.0 2.05 2.03", "140 Ga2Zn 140 1.4 2.20 2.18", "141 GaZn3 141 1.4 2.42 2.39", "142 Ga2Zn 142 0.9 2.85 2.56", "143 Ga2Zn2 143 1.3 1.71 1.59", "144 Ga2Zn2 144 1.3 1.39 0.62", "145 Ga2Zn 145 1.1 1.13 1.11", "146 Ga3 157 2.2 0.48 none", "147 Ga2Zn 147 0.5 1.96 1.64", "148 GaZn3 148 0.6 1.68 1.43", "149 Ga2Zn 149 1.1 1.58 1.31", "150 GaZn2 150 1.4 2.40 2.40", "151 Ga2Zn 151 0.9 3.44 2.92", "152 Ga2Zn 138 1.6 2.01 1.93", "153 Ga2Zn 153 0.9 3.29 3.15", "154 Ga3 80 2.0 1.86 2.88", "155 Ga2Zn 155 1.0 0.57 0.52", "156 Ga2Zn 156 1.0 2.31 2.31", "157 Ga2Zn 157 1.0 0.48 0.48", "158 Ga3 118 2.5 0.74 none", "159 Ga2Zn 159 1.1 0.86 0.86", "160 Ga2Zn 160 1.5 3.81 3.26", "161 Ga3Zn 161 1.1 2.10 1.97", "162 Ga2Zn 162 1.2 1.85 1.09", "163 Ga3 149 2.3 1.58 3.12", "164 Ga2Zn2 164 0.9 1.48 1.48", "165 Ga2Zn 165 1.1 2.54 2.54", "166 Ga2Zn 166 1.5 0.69 0.29", "167 Ga3 167 0.9 3.71 3.71"], "after_a_plain_relaxation": {"mean_eV": 2.14, "standard_deviation_eV": 0.96, "mean_by_metals_eV": {"GaZn2": "1.73 at 7 sites", "Ga2Zn2": "1.80 at 10 sites", "Ga3Zn": "2.00 at 5 sites", "Ga2Zn": "2.21 at 43 sites", "GaZn3": "2.21 at 6 sites", "Ga3": "2.32 at 21 sites"}}}, "O_whose_plain_relaxation_failed_or_spanned_the_cell": {"Ga2Zn": 1}, "cell's_gap_eV": {"r²SCAN": 1.63, "HSE06": 2.83, "DD-PBE0": 4.18, "HISS": 3.8, "HSE06, relaxed": 2.89}, "lowest_at_charge_+2": [{"site": "O 137 (GaZn2)", "its_metals_in_the_perfect_film_(and_how_many_O_each_has)": "Ga at 1.86 Å (4 O), Zn at 1.98 Å (4 O), Zn at 2.00 Å (5 O)", "film's_change": {"furthest_move": "Ga by 1.08 Å", "move_over_0.5_Å": "1 Ga, 1 Zn and 2 O", "bonds_broken": "1 Ga–O and 1 Zn–O", "bonds_made": "1 Ga–O and 1 Zn–O"}, "atoms_within_3.5_Å_xyz": "Zn -1.48 -1.54 -0.16; O -1.57 1.69 0.76; O 2.52 -0.43 -0.01; Zn 1.57 -1.72 -1.14; O -1.60 -0.70 -1.98; O 0.15 -2.83 -0.20; Ga -0.37 0.46 -2.86; O 1.13 -0.54 -2.67; Zn -0.58 1.67 2.42; O -2.65 -0.83 1.18; O -0.61 2.15 -2.19; Ga -1.37 2.85 -0.64; Zn 1.64 2.86 0.40; O -0.72 0.00 3.35", "formation_energy_eV": {"r²SCAN": 2.79, "HSE06": 3.12, "DD-PBE0": 4.28, "HISS": 4.12, "HSE06, relaxed": 3.16}}, {"site": "O 137 (GaZn2)", "its_metals_in_the_perfect_film_(and_how_many_O_each_has)": "Ga at 1.86 Å (4 O), Zn at 1.98 Å (4 O), Zn at 2.00 Å (5 O)", "film's_change": {"furthest_move": "Ga by 1.09 Å", "move_over_0.5_Å": "1 Ga, 3 Zn and 2 O", "bonds_broken": "1 Ga–O and 2 Zn–O", "bonds_made": "1 Ga–O and 3 Zn–O"}, "atoms_within_3.5_Å_xyz": "Zn -1.44 -1.52 -0.19; O -1.56 1.71 0.72; O 2.54 -0.45 -0.04; Zn 1.58 -1.72 -1.18; O -1.57 -0.68 -2.00; O 0.16 -2.82 -0.23; Ga -0.34 0.46 -2.89; O -2.62 -0.80 1.12; Zn -0.61 1.66 2.40; O 1.16 -0.54 -2.73; O -0.62 2.14 -2.23; Ga -1.36 2.86 -0.67; Zn 1.64 2.85 0.37; O -0.74 -0.01 3.33", "formation_energy_eV": {"r²SCAN": 2.87, "HSE06": 3.23, "DD-PBE0": 4.41, "HISS": 4.26, "HSE06, relaxed": 3.27}}], "lowest_at_charge_0,_from_216_starts": [{"site": "O 95 (Ga2Zn)", "trapped_electrons": {"in_a_bond_whose_level_is_mixed_with_r²SCAN's_highest_valence_state,_or_lies_under_it": "Ga with 3 O (and gains 0.59 e), Ga with 3 O (and gains 0.62 e)", "closest_of_those_metals": "Ga–Ga at 2.47 Å, against 3.19 in the perfect film"}, "film's_change": {"furthest_move": "Zn by 0.96 Å", "move_over_0.5_Å": "2 Zn", "bonds_broken": "1 Zn–O", "bonds_made": "2 Zn–O"}, "atoms_within_3.5_Å_xyz": "Ga -0.34 -0.08 -1.36; Ga -0.06 -1.26 0.79; O 1.08 -0.92 2.20; O -1.09 1.57 -1.96; O 0.64 2.00 1.95; O -1.74 -1.46 1.76; O 1.09 0.00 -2.68; O -1.50 -1.30 -2.11; Zn -1.28 2.02 1.65; O -2.60 1.08 0.77; Ga 1.89 0.72 2.34; O 0.34 -3.08 0.63; O 1.81 2.54 -0.88; Ga 0.18 2.97 -1.66; O 3.25 -0.28 -1.11", "formation_energy_eV": {"r²SCAN": 3.12, "HSE06": 2.97, "DD-PBE0": 3.1, "HISS": 3.36, "HSE06, relaxed": 2.97}}, {"site": "O 155 (Ga2Zn)", "trapped_electrons": {"of_the_highest_filled_level": "Ga with 3 O has 24% (and gains 0.79 e), Zn with 3 O has 18% (and gains 0.38 e)", "closest_of_those_metals": "Ga–Zn at 2.44 Å, against 3.16 in the perfect film"}, "film's_change": {"furthest_move": "Zn by 0.52 Å", "move_over_0.5_Å": "1 Zn"}, "atoms_within_3.5_Å_xyz": "Zn -0.38 -1.32 0.58; Ga -0.63 -0.17 -1.56; O 1.34 1.77 -0.25; O 1.44 -0.75 1.78; Ga 1.68 1.03 1.41; O -1.46 2.40 0.47; O 0.98 0.09 -2.70; Ga 2.18 1.05 -1.72; O -1.84 -2.04 1.51; O -0.71 -1.86 -2.45; O 0.42 -3.26 -0.09; Zn 0.06 3.23 -0.62; O 0.63 1.95 2.62; O -1.71 0.93 -2.71", "formation_energy_eV": {"r²SCAN": 3.16, "HSE06": 2.97, "DD-PBE0": 3.07, "HISS": 3.32, "HSE06, relaxed": 2.97}}], "level_(+2/0)_from_the_conduction_edge_eV": {"r²SCAN": 0.17, "HSE06": -0.07, "DD-PBE0": -0.61, "HISS": -0.4, "HSE06, relaxed": -0.1}, "methods_agree_on_its_sign": false, "notes": ["The defect was undone at 33 minima of charge +2, and the film gained under 0.05 eV at each."], "run_times": ["rough r²SCAN relaxations of a search, in our DFT code, 90 runs (167 to 168 atoms): 66 to 1,308 s each on 4 vCPUs (AMD EPYC, Intel Xeon).", "relaxations with a learned potential, and not DFT, 2 runs (167 atoms): 47 to 90 s each on one shared H100.", "rough r²SCAN relaxations of a search, in our DFT code, 8 runs (167 atoms): 19 to 23 s each on one H200.", "anneals by molecular dynamics, and relaxations with a learned potential, and not DFT, 2 runs (167 atoms): 177 to 183 s each on one shared H100.", "r²SCAN single points at the search's sites, with the search for lower states, in our DFT code, 7 runs (167 atoms): 26 to 103 s each on one H100.", "rough r²SCAN relaxations of a search, in our DFT code, 27 runs (167 atoms): 278 to 858 s each on 8 vCPUs (AMD EPYC, AMD EPYC 9755, Intel Xeon).", "r²SCAN relaxation and single point, in our DFT code, 6 runs (167 to 168 atoms): 254 to 594 s each on 8 vCPUs (AMD EPYC 9755, Intel Xeon).", "single points in HSE06, DD-PBE0, HISS, with the search for lower states, in our DFT code, 15 runs (167 to 168 atoms): 35 to 72 s each on one H100.", "HSE06 relaxation and single point, in our DFT code, 6 runs (167 to 168 atoms): 19 to 30 s each on one H100.", "single points in r²SCAN, HSE06, DD-PBE0, HISS, with the search for lower states, in our DFT code (168 atoms): 125 s on one H100.", "single points in HSE06, with the search for lower states, in our DFT code (168 atoms): 35 s on one H100.", "the whole cell's rough r²SCAN force constants, by finite differences, in our DFT code, 12 runs (167 atoms): 116 to 176 s each on one H100.", "r²SCAN saddle search and single point, in our DFT code, 9 runs (167 atoms): 218 to 614 s each on 8 vCPUs (AMD EPYC 9755, Intel Xeon).", "HSE06 saddle search and single point, in our DFT code, 9 runs (167 atoms): 25 to 45 s each on one H100.", "the molecule O₂ in each method, in our DFT code (2 atoms): 43 s on one H200."]}